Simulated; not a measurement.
{"formula": "VNiPt2", "space_group": "Pmmn", "property": "Bader charges", "method": {"name": "r²SCAN, with Bader's analysis of the density", "program": "our DFT code", "known_error": "In our tests on over 100 crystals, our DFT code's and VASP's mean charges of an element differed by 0.01 e in the median, and by about 0.3 e at most, in perchlorates, where our DFT code's match a calculation with all the electrons."}, "notes": ["A Bader charge is not an oxidation state: in a salt it's usually smaller, and in an alloy it also counts how the atoms share the space.", "Our own script averages the atoms' charges, and gives any maximum of the density on a bond between two like atoms of a non-metal or metalloid to those atoms.", "Electrons between the atoms, as in an electride, count as an atom's unless the density has a maximum there.", "The values leave out spin–orbit coupling."], "structure": {"origin_choice": 2, "cell": {"a": 4.306, "b": 5.371, "c": 4.632}, "sites": [["V", "2a", 0.25, 0.25, 0.1567], ["Ni", "2b", 0.25, 0.75, 0.1663], ["Pt", "4e", 0.25, 0.0008, 0.6818]], "relaxed_in": "r²SCAN", "starting_structure": "a calculated one from the Alexandria database"}, "values": {"mean_charges_e": {"V": 1.4, "Ni": 0.09, "Pt": -0.74}, "mean_basin_volumes_Å3": {"V": 8.8, "Ni": 10.5, "Pt": 17.1}}, "ground_state": {"method": "r²SCAN", "program": "our DFT code", "energy_above_hull_meV_per_atom": 0, "magnetic_order": "none"}, "run_times": {"this_property": ["Our DFT code, r²SCAN single point with Bader charges (8 atoms, 864 k-points): 45 s on 4 vCPUs (AMD EPYC)."]}}